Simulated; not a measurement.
{"formula": "SrIrN", "space_group": "P4_2/mmc", "property": "Bader charges", "method": {"name": "r²SCAN, with Bader's analysis of the density", "program": "our DFT code", "known_error": "In our tests on over 100 crystals, our DFT code's and VASP's mean charges of an element differed by 0.01 e in the median, and by about 0.3 e at most, in perchlorates, where our DFT code's match a calculation with all the electrons."}, "notes": ["A Bader charge is not an oxidation state: in a salt it's usually smaller, and in an alloy it also counts how the atoms share the space.", "Our own script averages the atoms' charges, and gives any maximum of the density on a bond between two like atoms of a non-metal or metalloid to those atoms.", "Electrons between the atoms, as in an electride, count as an atom's unless the density has a maximum there.", "The values leave out spin–orbit coupling."], "values": {"mean_charges_e": {"Sr": 1.47, "Ir": -0.16, "N": -1.31}, "mean_basin_volumes_Å3": {"Sr": 17.2, "Ir": 26.1, "N": 12.4}}, "structure": {"cell": {"a": 3.752, "c": 7.915}, "sites": [["Sr", "2e", 0, 0, 0.25], ["Ir", "2b", 0.5, 0.5, 0], ["N", "2c", 0, 0.5, 0]], "relaxed_in": "r²SCAN", "starting_structure": "a calculated one from the Alexandria database"}, "ground_state": {"method": "r²SCAN", "program": "our DFT code", "energy_above_hull_meV_per_atom": 0, "magnetic_order": "none"}, "run_times": {"this_property": ["Our DFT code, r²SCAN single point with Bader charges (6 atoms, 784 k-points): 13 s on 4 vCPUs (AMD EPYC)."]}}